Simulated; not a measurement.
{"film": "amorphous Al₃O₃N", "gas": "H₂", "bond": "Al–N", "reaction": "Al–N + H₂ → Al–H + H–N", "method": "Plane-wave PAW DFT in VASP 6.6.1, at Γ, in fixed periodic cells with one molecule and no spin. The learned potential PET-MAD, with D3(BJ), proposed paths from each bond's roomiest sides, chose the bonds that DFT repeats, and chose the optimiser's steps. r²SCAN+rVV10 converged every minimum and saddle on its own forces at 400 eV, and relaxed down both sides of each saddle. Vibrations, and the energies that an outcome or a doubt quotes, are also at those settings. The other energies are single points at those structures, at 600 eV and with harder PAW datasets for most non-metals, in r²SCAN+rVV10, r²SCAN, rev-vdW-DF2 and PBE0-D3(BJ), of which the last three may prefer other structures. The top and the products were also tried as a triplet and with opposed spins, in r²SCAN+rVV10.", "cells": "The film is modelled by 6 periodic cells, with no surface, which were chosen from 12 for a low energy and a wide gap. First the learned potential PET-MAD-S 1.6 quenched them from the melt at a median of about 60 K/ps, with springs to keep hot anions from pairing. r²SCAN, in an earlier build of our DFT code, then aged each by keeping whichever of over 100 local disturbances lowered it, and r²SCAN+rVV10 relaxed it to zero stress. This record uses 3 of them, with their atoms relaxed again in VASP.", "atoms_in_a_cell": {"Al": 48, "N": 16, "O": 48}, "check_against_measurements": "These reactions missed our check against the literature, which is thin, and covers only H₂O and H₂ at Si–O, Ge–O, Si–Si and Si–N. With zero-point energies, r²SCAN+rVV10's lowest energies of reaction were 0.5 to 1.6 eV under four measured enthalpies, in silica, a sodium silicate and amorphous silicon, with one sign right. That mean error of 1.1 eV, or 530% of their size, misses both our first mark of 35% and the looser 0.3 eV that replaced it. Looking afterwards, we found each measured value between our lowest and typical ones, so these quickly made cells' most strained bonds are probably weaker than those that such measurements see. Only two of three measured orders were right, as H₂ came out harder to free from silicon than from its nitride. Two barriers met their mark of 25% on average, which says little: H₂'s release from silicon was 36% too high, and SiO₂'s typical barrier for H₂O matched a value that a model only extrapolates from the growth of cracks.", "known_errors": "In 14 such reactions of small molecules, all four functionals put the top too low against CCSD(T), by 0.16 to 0.23 eV on average (12 to 18%). So their agreement doesn't bound the error, and a rate may be 10³ to 10⁴ times too high at 25 °C, though tunnelling would raise the true one. Their energies of reaction were 0.03 to 0.05 eV off (4 to 8%). At 26 bonds in films, none of them a sulphide or selenide, our second DFT code agreed in r²SCAN+rVV10 to about 0.01 eV (1 to 2%). So did a 2×2×2 mesh, but for In₂O₃ and silicon's Si–Si, where it was 0.05 to 0.08 eV higher (3 to 13%). The search can miss the molecule's lowest pose near a bond, which leaves a barrier too low. The rest is by the learned potential. In a cell twice as wide, tops moved by 0.05 eV on average (3%) and products by 0.08 eV (13%), mostly down. The choice of random bonds leaves a typical value unsure by about 0.2 eV (11% of a top, and 27% of an energy of reaction), and a lowest value depends on these cells' few most strained bonds. The search is less sure in a film with a metal. In three of six such cases, twice the effort found a top or products 0.3 to 0.4 eV lower (about half the lowest values' mean size). It moved medians by up to 0.4 eV (45% of their mean size) for H₂O, and by up to 1.9 eV (160%) for HBr in Al₂O₃, so a large molecule's typical values in a dense film mean little.", "definitions": "The molecule H–Y splits across one of the film's bonds M–X, to give M–Y and X–H. Here M is Al, X is N, and Y is the molecule's other H. At a metal, Y usually ends among several cations, of which M is only one and needn't be the nearest, so a film's different bonds can give much the same products. Energies over the free gas include the strain of making room in a cell of fixed volume, which a surface would spare, and which can outweigh the bonds' own energies in a dense film or for a large molecule. The molecule reacts alone, inside the film. A second molecule, a surface, a charge or a radical can lower the barrier greatly. Other reactions, as where H goes to an atom that isn't bonded to M, weren't searched, and may be easier or end lower. These products too may lie lower once they have moved further apart. The top is the path's highest saddle, and the barrier counts from the lowest minimum found before it, which is usually the intact molecule near the bond or bound to M. Its way through the film to that minimum isn't included, and may be the slower step. The potential also proposed other forms of the molecule and of the products near the path's two ends, and the ways between those and the path weren't followed. The energy of reaction is that of the products' lowest form found. Where the film relaxed lower once the gas was taken away, energies count from that. Rates are for one bond, by harmonic transition-state theory, with no tunnelling or back reaction. Only the molecule, M, X and X's own H vibrate, none more softly than 60 cm⁻¹. A prefactor goes with the barrier as given, and so holds the zero-point term. The rate at 1 bar is the rate once there times the chance that a molecule is there, in equilibrium with an ideal gas, and free energies have each gas at 1 bar. The film needn't last at these temperatures.", "search": "The cells have 192 such bonds. The potential searched 24 at random, and 24 more whose tops or products were their cell's lowest in a quicker look at the rest. At the random ones it found a saddle at 18, products that didn't last at 4, the molecule splitting at another bond first at 1 and no path at 1. Those counts aren't DFT's. At each bond with a barrier the potential then tried eight more poses of the intact molecule, and any in which the film had moved far or settled was passed over. DFT relaxed the lowest if it looked likely to add at least 0.08 eV and a tenth to the barrier, beyond any lasting change of the film at the path's start. ", "summary_eV": {"the lowest top over the free gas": {"r²SCAN+rVV10": 1.23, "r²SCAN": 1.34, "rev-vdW-DF2": 1.31, "PBE0-D3(BJ)": 1.14}, "the barrier at the bond with the lowest top": {"r²SCAN+rVV10": 0.56, "r²SCAN": 0.56, "rev-vdW-DF2": 0.58, "PBE0-D3(BJ)": 0.58}, "the lowest energy of reaction": {"r²SCAN+rVV10": 0.02, "r²SCAN": 0.11, "rev-vdW-DF2": 0.26, "PBE0-D3(BJ)": -0.16}, "a typical top over the free gas": {"r²SCAN+rVV10": 2.72, "r²SCAN": 2.85, "rev-vdW-DF2": 2.7, "PBE0-D3(BJ)": 2.61, "note": "It's over 3 bonds. M and X stay bonded at 2 of them."}, "a typical barrier": {"note": "None is given at a metal, where it would mostly measure dragging a bound molecule from another cation to a crowded bond."}, "a typical energy of reaction": {"r²SCAN+rVV10": 1.89, "r²SCAN": 2.01, "rev-vdW-DF2": 1.91, "PBE0-D3(BJ)": 1.71, "note": "It's over 3 bonds. M and X stay bonded at 2 of them."}}, "methods_agree_on": {"the sign of the lowest energy of reaction": false, "the sign of a typical energy of reaction": true, "the order of the bonds' tops": true, "the order of their energies of reaction": true}, "bonds": [{"cell": 1, "atoms_M_and_X": [12, 61], "chosen_for": "being typical", "outcome": "The path has one saddle. With the rest of the film held, the reacting atoms have no unstable vibration at the top, so their softest stands in for it, and any rate is rougher. M and X stay bonded in the products.", "over_the_free_gas_and_the_bare_film_eV": {"before the top": {"r²SCAN+rVV10": 2.1, "r²SCAN": 2.22, "rev-vdW-DF2": 2.07, "PBE0-D3(BJ)": 1.93}, "top": {"r²SCAN+rVV10": 2.89, "r²SCAN": 3.01, "rev-vdW-DF2": 2.86, "PBE0-D3(BJ)": 2.77}, "products": {"r²SCAN+rVV10": 1.6, "r²SCAN": 1.71, "rev-vdW-DF2": 1.64, "PBE0-D3(BJ)": 1.43}}, "barrier_eV": {"r²SCAN+rVV10": 0.79, "r²SCAN": 0.79, "rev-vdW-DF2": 0.78, "PBE0-D3(BJ)": 0.84}, "r²SCAN+rVV10": {"zero-point_energies_to_add_eV": {"before the top": 0.24, "top": 0.15, "products": 0.26}, "bare_film": {"M's_neighbours_Å": "O 1.74, N 1.81, N 1.87, N 1.89", "X's_neighbours_Å": "Al 1.86, Al 1.86, Al 1.88, Al 1.89", "angles_at_X_from_M_degrees": [82, 88, 114], "distances_Å": {"M–X": 1.89}, "Bader_charges": {"M": 2.41, "X": -2.39}, "gap_at_Γ_eV": {"r²SCAN+rVV10": 3.63, "PBE0-D3(BJ)": 5.35}}, "before the top": {"distances_Å": {"M–X": 1.93, "M–Y": 2.01, "Y–H": 0.74, "X–H": 2.03}, "Bader_charges": {"M": 2.42, "X": -2.36, "Y": -0.12, "H": 0.0}, "Y's_neighbours_Å": "H 0.74, Al 2.01", "gap_at_Γ_eV": {"r²SCAN+rVV10": 3.62, "PBE0-D3(BJ)": 5.34}}, "top": {"distances_Å": {"M–X": 1.94, "M–Y": 2.31, "Y–H": 1.1, "X–H": 1.15}, "Bader_charges": {"M": 2.42, "X": -2.17, "Y": -0.64, "H": 0.36}, "other_bonds_changed": {"made": {"Al–H(Y)": 1}}, "gap_at_Γ_eV": {"r²SCAN+rVV10": 3.67, "PBE0-D3(BJ)": 5.36}}, "products": {"distances_Å": {"M–X": 1.94, "M–Y": 1.98, "Y–H": 2.46, "X–H": 1.02}, "Bader_charges": {"M": 2.43, "X": -2.01, "Y": -0.8, "H": 0.4}, "Y's_neighbours_Å": "Al 1.69, Al 1.98, Al 2.02", "other_bonds_changed": {"made": {"Al–H(Y)": 1, "Al–O": 1}, "parted": {"Al–N(X)": 1}}, "gap_at_Γ_eV": {"r²SCAN+rVV10": 3.65, "PBE0-D3(BJ)": 5.36}}, "atoms_about_M_at_the_top_Å": "Al(M) 0.00 0.00 0.00; O -1.60 0.40 -0.52; N 0.99 1.23 0.89; N 0.13 -1.66 0.84; N(X) 0.40 -0.61 -1.80; H(H) 1.45 -0.53 -1.35; H(Y) 2.16 -0.64 -0.51; Al 1.03 -2.23 -0.68; Al -1.44 -0.22 -2.28; Al -0.07 1.38 2.52; Al 1.45 -1.44 2.10; Al -2.68 0.90 0.79; Al -1.25 -1.58 2.20; Al 1.34 2.66 -0.22; Al 1.16 0.75 -2.94; N 1.68 2.24 -1.95; Al 2.95 1.24 1.21; O -1.24 1.62 -2.76; O 3.06 -0.73 1.74; O 2.77 -2.71 -0.39; O 3.85 0.74 -0.25; Al 3.82 -1.18 -0.08; O 2.87 0.09 -2.88; Al 3.42 1.44 -1.83; O -1.03 -0.68 -4.26", "rates": {"25 °C": {"log10_prefactor_per_s": 14.3, "log10_rate_once_there_per_s": 1.0, "log10_rate_at_1_bar_per_s": -43.8, "its_range_over_the_methods": [-45.9, -41.7], "free_energy_of_reaction_eV": 2.17}, "400 °C": {"log10_prefactor_per_s": 13.5, "log10_rate_once_there_per_s": 7.6, "log10_rate_at_1_bar_per_s": -15.9, "its_range_over_the_methods": [-16.8, -15.0], "free_energy_of_reaction_eV": 2.67}, "900 °C": {"log10_prefactor_per_s": 13.2, "log10_rate_once_there_per_s": 9.9, "log10_rate_at_1_bar_per_s": -6.4, "its_range_over_the_methods": [-7.0, -5.9], "free_energy_of_reaction_eV": 3.36}}}}, {"cell": 1, "atoms_M_and_X": [17, 51], "chosen_for": "being typical", "outcome": "The path has one saddle. The molecule rests on another atom than M, and the barrier includes its move from there, where it may split more easily. M and X stay bonded in the products.", "over_the_free_gas_and_the_bare_film_eV": {"before the top": {"r²SCAN+rVV10": 1.5, "r²SCAN": 1.62, "rev-vdW-DF2": 1.53, "PBE0-D3(BJ)": 1.37}, "top": {"r²SCAN+rVV10": 2.63, "r²SCAN": 2.75, "rev-vdW-DF2": 2.62, "PBE0-D3(BJ)": 2.53}, "products": {"r²SCAN+rVV10": 1.98, "r²SCAN": 2.1, "rev-vdW-DF2": 1.97, "PBE0-D3(BJ)": 1.79}}, "barrier_eV": {"r²SCAN+rVV10": 1.13, "r²SCAN": 1.13, "rev-vdW-DF2": 1.09, "PBE0-D3(BJ)": 1.16}, "r²SCAN+rVV10": {"zero-point_energies_to_add_eV": {"before the top": 0.24, "top": 0.14, "products": 0.26}, "top's_imaginary_wavenumber_with_the_rest_of_the_film_held_per_cm": 300, "bare_film": {"M's_neighbours_Å": "O 1.77, O 1.78, N 1.81, N 1.85", "X's_neighbours_Å": "Al 1.81, Al 1.85, Al 1.95, Al 1.95", "angles_at_X_from_M_degrees": [85, 107, 125], "distances_Å": {"M–X": 1.85}, "Bader_charges": {"M": 2.44, "X": -2.38}, "gap_at_Γ_eV": {"r²SCAN+rVV10": 3.63, "PBE0-D3(BJ)": 5.35}}, "before the top": {"distances_Å": {"M–X": 1.87, "M–Y": 2.47, "Y–H": 0.75, "X–H": 2.74}, "Bader_charges": {"M": 2.43, "X": -2.37, "Y": -0.04, "H": -0.03}, "Y's_neighbours_Å": "H 0.75, Al 1.90", "gap_at_Γ_eV": {"r²SCAN+rVV10": 3.8, "PBE0-D3(BJ)": 5.53}}, "top": {"distances_Å": {"M–X": 2.01, "M–Y": 2.29, "Y–H": 1.12, "X–H": 1.19}, "Bader_charges": {"M": 2.44, "X": -2.13, "Y": -0.61, "H": 0.3}, "other_bonds_changed": {"made": {"Al–H(Y)": 1}}, "gap_at_Γ_eV": {"r²SCAN+rVV10": 3.74, "PBE0-D3(BJ)": 5.46}}, "products": {"distances_Å": {"M–X": 1.92, "M–Y": 1.92, "Y–H": 2.94, "X–H": 1.04}, "Bader_charges": {"M": 2.44, "X": -2.07, "Y": -0.8, "H": 0.41}, "Y's_neighbours_Å": "Al 1.71, Al 1.91, Al 1.92", "other_bonds_changed": {"made": {"Al–H(Y)": 1}}, "gap_at_Γ_eV": {"r²SCAN+rVV10": 3.71, "PBE0-D3(BJ)": 5.42}}, "atoms_about_M_at_the_top_Å": "Al(M) 0.00 0.00 0.00; O 1.44 0.17 0.98; O -1.19 1.29 -0.12; N 0.26 -0.61 -1.67; H(H) -1.48 -0.99 0.54; N(X) -0.61 -1.53 1.15; H(Y) -2.15 -0.73 -0.31; Al 1.45 -1.61 1.54; Al -1.61 1.54 1.57; Al -2.23 0.28 -1.67; Al 1.94 -1.46 -1.59; Al 0.34 0.88 -2.80; Al -1.54 -2.88 0.24; O -2.41 0.20 2.40; Al -1.60 -1.44 2.93; O -0.04 -0.69 3.71; O -2.73 -1.31 -2.52; O -3.78 1.06 -1.35; O -3.23 -2.70 -0.21; O -4.70 -0.46 0.49; Al -4.18 -2.01 1.09; O -0.84 -3.18 3.50", "rates": {"25 °C": {"log10_prefactor_per_s": 14.5, "log10_rate_once_there_per_s": -4.5, "log10_rate_at_1_bar_per_s": -39.1, "its_range_over_the_methods": [-41.2, -37.5], "free_energy_of_reaction_eV": 2.55}, "400 °C": {"log10_prefactor_per_s": 13.7, "log10_rate_once_there_per_s": 5.3, "log10_rate_at_1_bar_per_s": -13.8, "its_range_over_the_methods": [-14.7, -13.0], "free_energy_of_reaction_eV": 3.05}, "900 °C": {"log10_prefactor_per_s": 13.4, "log10_rate_once_there_per_s": 8.6, "log10_rate_at_1_bar_per_s": -5.2, "its_range_over_the_methods": [-5.7, -4.7], "free_energy_of_reaction_eV": 3.73}}}}, {"cell": 3, "atoms_M_and_X": [25, 57], "chosen_for": "being typical", "outcome": "The path has one saddle.", "over_the_free_gas_and_the_bare_film_eV": {"before the top": {"r²SCAN+rVV10": 0.95, "r²SCAN": 1.08, "rev-vdW-DF2": 0.94, "PBE0-D3(BJ)": 0.84}, "top": {"r²SCAN+rVV10": 2.65, "r²SCAN": 2.78, "rev-vdW-DF2": 2.62, "PBE0-D3(BJ)": 2.55}, "products": {"r²SCAN+rVV10": 2.1, "r²SCAN": 2.21, "rev-vdW-DF2": 2.12, "PBE0-D3(BJ)": 1.92}}, "barrier_eV": {"r²SCAN+rVV10": 1.7, "r²SCAN": 1.7, "rev-vdW-DF2": 1.68, "PBE0-D3(BJ)": 1.71}, "r²SCAN+rVV10": {"zero-point_energies_to_add_eV": {"before the top": 0.2, "top": 0.11, "products": 0.26}, "top's_imaginary_wavenumber_with_the_rest_of_the_film_held_per_cm": 845, "bare_film": {"M's_neighbours_Å": "O 1.86, O 1.87, N 1.87, N 1.97, O 2.01", "X's_neighbours_Å": "Al 1.80, Al 1.85, Al 1.87, Al 1.97", "angles_at_X_from_M_degrees": [88, 98, 124], "distances_Å": {"M–X": 1.97}, "Bader_charges": {"M": 2.47, "X": -2.37}, "gap_at_Γ_eV": {"r²SCAN+rVV10": 3.9, "PBE0-D3(BJ)": 5.61}}, "before the top": {"distances_Å": {"M–X": 1.97, "M–Y": 2.63, "Y–H": 0.75, "X–H": 2.58}, "Bader_charges": {"M": 2.46, "X": -2.37, "Y": -0.11, "H": 0.04}, "Y's_neighbours_Å": "H 0.75", "other_bonds_changed": {"made": {"Al–O": 1}}, "gap_at_Γ_eV": {"r²SCAN+rVV10": 3.91, "PBE0-D3(BJ)": 5.62}}, "top": {"distances_Å": {"M–X": 2.19, "M–Y": 1.82, "Y–H": 1.2, "X–H": 1.2}, "Bader_charges": {"M": 2.46, "X": -2.13, "Y": -0.6, "H": 0.32}, "other_bonds_changed": {"made": {"Al–O": 1}}, "gap_at_Γ_eV": {"r²SCAN+rVV10": 3.26, "PBE0-D3(BJ)": 4.78}}, "products": {"distances_Å": {"M–X": 2.71, "M–Y": 1.64, "Y–H": 2.01, "X–H": 1.03}, "Bader_charges": {"M": 2.41, "X": -1.98, "Y": -0.78, "H": 0.34}, "Y's_neighbours_Å": "Al 1.64, Al 1.90", "other_bonds_changed": {"made": {"Al–O": 1}, "parted": {"Al(M)–O": 1, "Al–O": 1}}, "gap_at_Γ_eV": {"r²SCAN+rVV10": 3.81, "PBE0-D3(BJ)": 5.43}}, "atoms_about_M_at_the_top_Å": "Al(M) 0.00 0.00 0.00; H(Y) 0.00 -1.71 0.62; H(H) -0.93 -1.57 -0.13; O -0.92 1.43 -0.74; N 1.38 -0.74 -1.05; O 0.94 1.30 1.00; O -1.00 -0.07 1.83; N(X) -1.87 -0.97 -0.59; Al 0.60 0.32 2.50; Al 0.43 2.72 -0.05; Al -2.35 -1.01 1.26; Al -2.69 0.74 -1.10; Al 1.80 -2.57 -0.53; Al -2.04 -2.06 -2.07; O -0.43 -2.23 -2.78; O -0.04 -3.79 -0.56; O -3.88 -0.14 1.27; Al 1.71 -2.73 2.52; O 1.84 -3.54 0.97; O 0.07 -2.80 3.17; N -2.80 -2.73 1.82; O -4.30 0.02 -1.68; O -2.80 -3.46 -1.37", "rates": {"25 °C": {"log10_prefactor_per_s": 14.4, "log10_rate_once_there_per_s": -14.3, "log10_rate_at_1_bar_per_s": -39.1, "its_range_over_the_methods": [-41.2, -37.4], "free_energy_of_reaction_eV": 2.66}, "400 °C": {"log10_prefactor_per_s": 13.6, "log10_rate_once_there_per_s": 0.9, "log10_rate_at_1_bar_per_s": -13.7, "its_range_over_the_methods": [-14.7, -13.0], "free_energy_of_reaction_eV": 3.16}, "900 °C": {"log10_prefactor_per_s": 13.3, "log10_rate_once_there_per_s": 6.0, "log10_rate_at_1_bar_per_s": -5.1, "its_range_over_the_methods": [-5.6, -4.7], "free_energy_of_reaction_eV": 3.85}}}}, {"cell": 3, "atoms_M_and_X": [32, 63], "chosen_for": "low products", "outcome": "The path has one saddle. The barrier counts from another minimum of the molecule's, which lies 0.35 eV under the path's start. The products' lowest form is 0.86 eV under the path's own end.", "over_the_free_gas_and_the_bare_film_eV": {"before the top": {"r²SCAN+rVV10": 0.95, "r²SCAN": 1.07, "rev-vdW-DF2": 0.95, "PBE0-D3(BJ)": 0.83}, "top": {"r²SCAN+rVV10": 2.41, "r²SCAN": 2.51, "rev-vdW-DF2": 2.5, "PBE0-D3(BJ)": 2.33}, "products": {"r²SCAN+rVV10": 0.02, "r²SCAN": 0.11, "rev-vdW-DF2": 0.26, "PBE0-D3(BJ)": -0.16}}, "barrier_eV": {"r²SCAN+rVV10": 1.46, "r²SCAN": 1.44, "rev-vdW-DF2": 1.56, "PBE0-D3(BJ)": 1.5}, "r²SCAN+rVV10": {"zero-point_energies_to_add_eV": {"before the top": 0.21, "top": 0.16, "products": 0.3}, "top's_imaginary_wavenumber_with_the_rest_of_the_film_held_per_cm": 700, "bare_film": {"M's_neighbours_Å": "O 1.75, O 1.80, N 1.87, N 1.93", "X's_neighbours_Å": "Al 1.83, Al 1.92, Al 1.93, Al 2.04", "angles_at_X_from_M_degrees": [100, 107, 107], "distances_Å": {"M–X": 1.93}, "Bader_charges": {"M": 2.44, "X": -2.37}, "gap_at_Γ_eV": {"r²SCAN+rVV10": 3.9, "PBE0-D3(BJ)": 5.61}}, "before the top": {"distances_Å": {"M–X": 1.94, "M–Y": 2.6, "Y–H": 0.75, "X–H": 3.17}, "Bader_charges": {"M": 2.44, "X": -2.37, "Y": 0.06, "H": -0.12}, "Y's_neighbours_Å": "H 0.75", "other_bonds_changed": {"made": {"Al–O": 1}}, "gap_at_Γ_eV": {"r²SCAN+rVV10": 3.92, "PBE0-D3(BJ)": 5.64}}, "top": {"distances_Å": {"M–X": 2.7, "M–Y": 1.81, "Y–H": 0.89, "X–H": 1.47}, "Bader_charges": {"M": 2.45, "X": -2.15, "Y": -0.34, "H": 0.08}, "other_bonds_changed": {"made": {"Al–O": 1}}, "gap_at_Γ_eV": {"r²SCAN+rVV10": 3.67, "PBE0-D3(BJ)": 5.28}}, "products": {"distances_Å": {"M–X": 3.2, "M–Y": 1.6, "Y–H": 3.16, "X–H": 1.03}, "Bader_charges": {"M": 2.42, "X": -1.95, "Y": -0.8, "H": 0.35}, "Y's_neighbours_Å": "Al 1.60, Al 1.71", "other_bonds_changed": {"made": {"Al–H(Y)": 1}}, "gap_at_Γ_eV": {"r²SCAN+rVV10": 4.16, "PBE0-D3(BJ)": 5.87}}, "atoms_about_M_at_the_top_Å": "Al(M) 0.00 0.00 0.00; O 1.65 0.39 0.33; O -0.39 -0.10 1.72; H(H) 0.65 -1.26 -1.10; H(Y) 0.28 -0.68 -1.66; N -1.37 0.71 -0.96; Al 1.36 0.26 2.15; N(X) 1.52 -2.20 -0.36; Al -0.73 2.30 -1.69; Al -1.87 -0.26 -2.53; Al 0.05 -3.21 0.00; O 1.73 -1.54 2.36; O -1.86 -2.01 -2.14; Al 2.10 -1.75 -2.18; Al 2.80 -2.08 1.02; O 1.80 -0.46 -3.40; O -1.10 -0.16 -4.11; O 0.93 -3.04 -2.91; O 0.41 -4.23 1.37; O 3.35 -3.00 -2.39", "rates": {"25 °C": {"log10_prefactor_per_s": 13.6, "log10_rate_once_there_per_s": -11.1, "log10_rate_at_1_bar_per_s": -35.8, "its_range_over_the_methods": [-37.6, -34.5], "free_energy_of_reaction_eV": 0.63}, "400 °C": {"log10_prefactor_per_s": 13.3, "log10_rate_once_there_per_s": 2.4, "log10_rate_at_1_bar_per_s": -12.2, "its_range_over_the_methods": [-13.0, -11.6], "free_energy_of_reaction_eV": 1.15}, "900 °C": {"log10_prefactor_per_s": 13.1, "log10_rate_once_there_per_s": 6.8, "log10_rate_at_1_bar_per_s": -4.2, "its_range_over_the_methods": [-4.7, -3.9], "free_energy_of_reaction_eV": 1.86}}}}, {"cell": 3, "atoms_M_and_X": [46, 62], "chosen_for": "a low top", "outcome": "The path has one saddle. The barrier counts from another minimum of the molecule's, which lies 0.23 eV under the path's start. The products' lowest form is 0.43 eV under the path's own end.", "over_the_free_gas_and_the_bare_film_eV": {"before the top": {"r²SCAN+rVV10": 0.67, "r²SCAN": 0.79, "rev-vdW-DF2": 0.73, "PBE0-D3(BJ)": 0.55}, "top": {"r²SCAN+rVV10": 1.46, "r²SCAN": 1.56, "rev-vdW-DF2": 1.52, "PBE0-D3(BJ)": 1.35}, "products": {"r²SCAN+rVV10": 0.49, "r²SCAN": 0.59, "rev-vdW-DF2": 0.6, "PBE0-D3(BJ)": 0.3}}, "barrier_eV": {"r²SCAN+rVV10": 0.79, "r²SCAN": 0.78, "rev-vdW-DF2": 0.79, "PBE0-D3(BJ)": 0.8}, "r²SCAN+rVV10": {"zero-point_energies_to_add_eV": {"before the top": 0.17, "top": 0.16, "products": 0.26}, "top's_imaginary_wavenumber_with_the_rest_of_the_film_held_per_cm": 522, "bare_film": {"M's_neighbours_Å": "O 1.77, N 1.92, N 1.93, N 2.04", "X's_neighbours_Å": "Al 1.90, Al 1.92, Al 1.92, Al 1.97", "angles_at_X_from_M_degrees": [101, 106, 133], "distances_Å": {"M–X": 1.92}, "Bader_charges": {"M": 2.42, "X": -2.39}, "gap_at_Γ_eV": {"r²SCAN+rVV10": 3.9, "PBE0-D3(BJ)": 5.61}}, "before the top": {"distances_Å": {"M–X": 1.93, "M–Y": 3.13, "Y–H": 0.74, "X–H": 2.73}, "Bader_charges": {"M": 2.42, "X": -2.39, "Y": -0.03, "H": -0.02}, "Y's_neighbours_Å": "H 0.74", "gap_at_Γ_eV": {"r²SCAN+rVV10": 4.01, "PBE0-D3(BJ)": 5.72}}, "top": {"distances_Å": {"M–X": 2.72, "M–Y": 1.77, "Y–H": 0.87, "X–H": 1.55}, "Bader_charges": {"M": 2.45, "X": -2.22, "Y": -0.36, "H": 0.17}, "other_bonds_changed": {"made": {"Al(M)–O": 1}}, "gap_at_Γ_eV": {"r²SCAN+rVV10": 3.83, "PBE0-D3(BJ)": 5.39}}, "products": {"distances_Å": {"M–X": 3.2, "M–Y": 1.66, "Y–H": 3.27, "X–H": 1.03}, "Bader_charges": {"M": 2.42, "X": -1.97, "Y": -0.78, "H": 0.35}, "Y's_neighbours_Å": "Al 1.66, Al 1.90", "other_bonds_changed": {"made": {"Al(M)–O": 1, "Al–O": 1}}, "gap_at_Γ_eV": {"r²SCAN+rVV10": 4.11, "PBE0-D3(BJ)": 5.81}}, "atoms_about_M_at_the_top_Å": "Al(M) 0.00 0.00 0.00; O -0.79 0.06 1.58; H(Y) 0.70 -1.33 -0.93; H(H) 0.87 -1.64 -0.13; N 1.73 0.89 0.08; N -1.51 -0.22 -1.25; O -0.71 1.90 -0.28; Al 0.93 2.22 -0.99; N(X) 1.05 -2.12 1.34; Al -1.19 1.91 1.53; Al -2.38 1.36 -0.75; Al -0.74 -0.15 -2.98; Al 3.26 -0.02 -0.28; Al -0.61 -3.00 1.43; O 0.64 -1.30 -3.13; Al 2.51 -1.35 2.19; Al 1.66 -3.68 0.51; Al 2.34 -0.89 -3.30; O -1.28 -2.59 3.05; O 2.55 -3.29 -0.99; N -0.02 -4.50 0.56", "rates": {"25 °C": {"log10_prefactor_per_s": 12.7, "log10_rate_once_there_per_s": -0.6, "log10_rate_at_1_bar_per_s": -19.8, "its_range_over_the_methods": [-21.6, -18.0], "free_energy_of_reaction_eV": 1.05}, "400 °C": {"log10_prefactor_per_s": 12.6, "log10_rate_once_there_per_s": 6.7, "log10_rate_at_1_bar_per_s": -5.2, "its_range_over_the_methods": [-6.0, -4.4], "free_energy_of_reaction_eV": 1.57}, "900 °C": {"log10_prefactor_per_s": 12.4, "log10_rate_once_there_per_s": 9.0, "log10_rate_at_1_bar_per_s": -0.2, "its_range_over_the_methods": [-0.7, 0.2], "free_energy_of_reaction_eV": 2.26}}}}, {"cell": 3, "atoms_M_and_X": [46, 63], "chosen_for": "a low top", "outcome": "The path has one saddle. The barrier counts from another minimum of the molecule's, which lies 0.23 eV under the path's start.", "over_the_free_gas_and_the_bare_film_eV": {"before the top": {"r²SCAN+rVV10": 0.67, "r²SCAN": 0.79, "rev-vdW-DF2": 0.73, "PBE0-D3(BJ)": 0.55}, "top": {"r²SCAN+rVV10": 1.23, "r²SCAN": 1.34, "rev-vdW-DF2": 1.31, "PBE0-D3(BJ)": 1.14}, "products": {"r²SCAN+rVV10": 0.31, "r²SCAN": 0.4, "rev-vdW-DF2": 0.54, "PBE0-D3(BJ)": 0.09}}, "barrier_eV": {"r²SCAN+rVV10": 0.56, "r²SCAN": 0.56, "rev-vdW-DF2": 0.58, "PBE0-D3(BJ)": 0.58}, "r²SCAN+rVV10": {"zero-point_energies_to_add_eV": {"before the top": 0.16, "top": 0.18, "products": 0.28}, "top's_imaginary_wavenumber_with_the_rest_of_the_film_held_per_cm": 80, "bare_film": {"M's_neighbours_Å": "O 1.77, N 1.92, N 1.93, N 2.04", "X's_neighbours_Å": "Al 1.83, Al 1.92, Al 1.93, Al 2.04", "angles_at_X_from_M_degrees": [107, 110, 112], "distances_Å": {"M–X": 2.04}, "Bader_charges": {"M": 2.42, "X": -2.37}, "gap_at_Γ_eV": {"r²SCAN+rVV10": 3.9, "PBE0-D3(BJ)": 5.61}}, "before the top": {"distances_Å": {"M–X": 2.07, "M–Y": 2.54, "Y–H": 0.74, "X–H": 2.75}, "Bader_charges": {"M": 2.42, "X": -2.36, "Y": -0.02, "H": -0.03}, "Y's_neighbours_Å": "H 0.74", "gap_at_Γ_eV": {"r²SCAN+rVV10": 4.01, "PBE0-D3(BJ)": 5.72}}, "top": {"distances_Å": {"M–X": 2.87, "M–Y": 1.86, "Y–H": 0.79, "X–H": 1.89}, "Bader_charges": {"M": 2.43, "X": -2.28, "Y": -0.12, "H": 0.0}, "other_bonds_changed": {"made": {"Al–O": 1}}, "gap_at_Γ_eV": {"r²SCAN+rVV10": 3.85, "PBE0-D3(BJ)": 5.5}}, "products": {"distances_Å": {"M–X": 3.36, "M–Y": 1.6, "Y–H": 3.26, "X–H": 1.02}, "Bader_charges": {"M": 2.38, "X": -2.01, "Y": -0.74, "H": 0.38}, "Y's_neighbours_Å": "Al 1.60", "gap_at_Γ_eV": {"r²SCAN+rVV10": 4.17, "PBE0-D3(BJ)": 5.86}}, "atoms_about_M_at_the_top_Å": "Al(M) 0.00 0.00 0.00; O -1.28 0.50 1.07; H(H) -0.56 -0.77 -1.58; N 1.28 1.27 -0.41; N 0.56 -1.57 0.81; H(Y) 0.11 -1.18 -1.44; Al 2.11 -0.91 1.71; N(X) -2.12 0.23 -1.92; Al -1.13 -2.55 0.91; O -1.30 2.49 -0.92; Al 2.83 0.43 -0.79; Al -1.65 2.36 0.85; O -2.60 -2.07 0.01; Al 1.16 -3.16 -0.04; Al -3.17 -1.09 -1.36; Al -2.86 1.79 -1.33; O 2.05 -2.76 -1.52; O 0.13 -0.82 -3.68; Al -1.30 0.30 -3.56; O -2.21 -1.06 -4.34", "rates": {"25 °C": {"log10_prefactor_per_s": 12.3, "log10_rate_once_there_per_s": 2.8, "log10_rate_at_1_bar_per_s": -16.3, "its_range_over_the_methods": [-18.2, -14.7], "free_energy_of_reaction_eV": 0.91}, "400 °C": {"log10_prefactor_per_s": 12.4, "log10_rate_once_there_per_s": 8.2, "log10_rate_at_1_bar_per_s": -3.6, "its_range_over_the_methods": [-4.4, -2.9], "free_energy_of_reaction_eV": 1.43}, "900 °C": {"log10_prefactor_per_s": 12.4, "log10_rate_once_there_per_s": 10.0, "log10_rate_at_1_bar_per_s": 0.8, "its_range_over_the_methods": [0.3, 1.2], "free_energy_of_reaction_eV": 2.14}}}}], "run_times": ["r²SCAN+rVV10 relaxation of the film alone, in VASP, 3 runs (112 atoms): 139 to 190 s each on 16 vCPUs (AMD EPYC).", "a search for the reaction's paths with the learned potential PET-MAD and D3(BJ), 3 runs (114 atoms): 5,931 to 6,514 s each on 8 vCPUs (AMD EPYC).", "r²SCAN+rVV10 search for the saddle and its two sides, in VASP, with the learned potential PET-MAD choosing the steps, 6 runs (114 atoms): 956 to 1,602 s each on 16 vCPUs (AMD EPYC, Intel Xeon).", "r²SCAN+rVV10 relaxation of the products, in VASP, with the learned potential PET-MAD choosing the steps, 6 runs (114 atoms): 147 to 245 s each on 16 vCPUs (AMD EPYC, Intel Xeon).", "r²SCAN+rVV10 relaxation of the film once the gas is taken out, in VASP, with the learned potential PET-MAD choosing the steps, 6 runs (112 atoms): 157 to 368 s each on 16 vCPUs (AMD EPYC, Intel Xeon).", "a search for the molecule's other poses with the learned potential PET-MAD and D3(BJ), 6 runs (114 atoms): 68 to 87 s each on 4 vCPUs (AMD EPYC).", "single points in r²SCAN+rVV10, then rev-vdW-DF2, then r²SCAN, then PBE0-D3(BJ), in VASP, 21 runs (2 to 114 atoms): 162 to 1,734 s each on 16 vCPUs (AMD EPYC, Intel Xeon).", "r²SCAN+rVV10 vibrations of the reacting atoms, by finite differences, in VASP, 24 runs (112 to 114 atoms): 387 to 1,183 s each on 16 vCPUs (AMD EPYC, Intel Xeon).", "r²SCAN+rVV10 single points with no spin, opposed spins and as a triplet, in VASP, 12 runs (114 atoms): 379 to 836 s each on 16 vCPUs (AMD EPYC, Intel Xeon).", "r²SCAN+rVV10 relaxation of the intact molecule, in VASP, with the learned potential PET-MAD choosing the steps (114 atoms): 69 s on 16 vCPUs (AMD EPYC).", "r²SCAN+rVV10 relaxation and vibrations of the free gas, in VASP (2 atoms): 198 s on 16 vCPUs (AMD EPYC)."]}